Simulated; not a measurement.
{"material": "amorphous Ge₃₄Sb₂₃Te₂₂Se₂₁", "family": "selector and phase-change alloys", "design": {"base": "Ge", "second": "Te", "second_percent": 22, "third": "Sb", "third_percent": 23, "fourth": "Se", "fourth_percent": 21}, "nominal_atomic_percent": {"Ge": 34.0, "Sb": 23.0, "Se": 21.0, "Te": 22.0}, "method": "One cell of this glass, which learned potentials quenched from the melt and DFT then relaxed. One cell's values scatter about the glass's. The melts were cooled under a load, which was chosen to bring six trial glasses near their measured densities. So fast a quench leaves more disorder than a real glass has, and the composition may really crystallise or unmix. VASP then calculated the cells in r²SCAN+rVV10 at one k-point, without spin. A cell counts as relaxed if no force is over 0.15 eV/Å. A learned potential proposes how the ions follow a strain or a field, and directions in which it slides are pinned. That can leave one cell's modulus a fifth too high. The moduli are Voigt's averages, an upper bound. Neighbours are counted within 0.4 Å of the sum of their covalent radii but not across four-membered rings, and their means are over the atoms. The mean bond length averages each kind of bond's median. The formation energy is from the elements' crystals and molecules, whose runs had their own cutoff and k-meshes, with no correction. The electrons' responses are plain r²SCAN's. The spectrum is of independent electrons on a finer mesh, with the empty bands raised by HSE06's shift. Tauc's line is fitted where α is 100,000 to 400,000 per cm. The index is at 1550 nm, from that spectrum alone. The index leaves out the defects' absorption, below the Tauc gap or under 0.25 eV in r²SCAN. A nearly gapless cell's index can be a fifth from the others'.", "check_against_measurements": {"summary": "Against measurements on chalcogenide films and glasses, this method's mean error, and its root-mean-square error in a change, were: density 3% low and 4% (32 cases, and 1 with no value); Young's modulus 14% low and 20% (32 cases); index 7% high and 11% (18 cases); dielectric constant κ 4% high and 24% (8 cases, and 2 with no value); Tauc gap 22% low and 29% (27 cases). Over amorphous materials of all sorts, they were 1% high and 2% for 50 bond lengths, and 1% high and 13% for 53 coordination numbers. Between like materials the Tauc gap did no better than predicting no change. There were too few cases to judge dielectric constant κ. No formation energy or thermal conductivity was compared.", "properties": {"density": {"bar": "met", "least_change_taken_as_resolved": "10%"}, "Young's modulus": {"bar": "missed, with an error in a change of 20%, against a bar of 13% and 44% for predicting no change", "least_change_taken_as_resolved": "22%"}, "refractive index": {"bar": "missed, with an error in a change of 11%, against a bar of 3.5% and 22% for predicting no change", "least_change_taken_as_resolved": "13%"}, "mean bond length": {"bar": "missed, with an error in a change of 2.7% among films, against a bar of 2% and 22% for predicting no change", "least_change_taken_as_resolved": "4%"}, "mean coordination number": {"bar": "missed, with an error in a change of 13% (15% among films), against a bar of 10% and 69% for predicting no change", "least_change_taken_as_resolved": "17%"}}, "failed": {"Tauc gap, between like materials": "an error in a change of 29%, against a bar of 9% and 24% for predicting no change"}}, "doubts": ["Its gap in r²SCAN is under 0.25 eV on the spectrum's finer mesh, and defect levels often inflate such a cell's ε∞, which here is 16.8."], "atoms_in_the_cell": {"Ge": 35, "Sb": 24, "Se": 22, "Te": 23}, "density_g_per_cm3": 5.428, "youngs_modulus_gpa": 27.784, "mean_coordination": 3.0, "mean_bond_length_angstrom": 2.679, "formation_energy_ev_per_atom": -0.007, "static_dielectric_constant": 27.115, "refractive_index": 4.453, "tauc_gap_ev": 0.603, "bulk_modulus_gpa": 21.593, "shear_modulus_gpa": 10.806, "electronic_dielectric_constant": 16.773, "hse06_gap_between_levels_at_gamma_ev": 0.75, "failures": [], "structure_from_the_learned_potential": {"cubic_cell_side_angstrom": 14.544, "positions_angstrom": {"Ge": [[5.664, 3.458, 11.018], [3.666, 10.017, 2.386], [6.311, 7.151, 12.79], [6.42, 7.182, 2.525], [1.358, 5.016, 12.428], [3.098, 3.966, 3.395], [0.191, 7.225, 11.954], [11.652, 10.707, 5.664], [13.13, 11.201, 1.661], [8.47, 12.813, 12.083], [2.813, 7.422, 0.216], [9.184, 13.628, 3.05], [5.106, 12.373, 10.023], [0.398, 6.802, 8.352], [1.452, 2.27, 6.404], [9.496, 0.771, 0.028], [0.216, 2.59, 1.84], [4.148, 6.317, 3.357], [1.749, 1.224, 12.898], [7.821, 5.126, 5.292], [5.997, 1.24, 2.784], [11.058, 13.681, 8.009], [4.028, 7.21, 9.251], [2.233, 13.175, 7.912], [6.796, 11.91, 13.845], [11.559, 5.884, 6.414], [3.803, 5.009, 11.902], [12.447, 8.229, 5.52], [13.846, 13.416, 5.805], [10.648, 10.028, 10.386], [8.777, 11.517, 9.985], [10.943, 6.472, 9.965], [13.641, 1.881, 5.539], [6.265, 8.629, 4.625], [9.974, 8.716, 2.964]], "Sb": [[14.364, 2.866, 11.981], [10.056, 4.755, 1.215], [2.577, 11.532, 13.535], [9.042, 11.284, 5.436], [1.364, 2.288, 9.12], [2.698, 2.22, 0.863], [8.066, 8.826, 6.573], [2.978, 0.485, 4.972], [7.085, 9.449, 10.118], [8.504, 12.96, 7.776], [9.688, 1.847, 9.939], [0.514, 13.372, 12.632], [8.935, 3.147, 3.608], [12.909, 2.545, 14.453], [6.447, 6.162, 8.629], [5.849, 10.674, 7.831], [10.858, 13.313, 13.196], [8.657, 3.224, 13.668], [14.305, 5.049, 2.886], [3.738, 14.158, 1.855], [1.782, 11.825, 1.731], [3.334, 9.291, 7.72], [12.736, 5.351, 0.479], [11.574, 8.949, 13.647]], "Se": [[7.002, 3.307, 1.89], [10.636, 3.28, 11.862], [1.412, 5.273, 0.266], [3.938, 7.471, 11.675], [14.385, 0.817, 3.485], [12.404, 8.136, 3.087], [7.641, 14.143, 1.09], [0.345, 14.447, 8.707], [1.683, 4.399, 5.375], [0.383, 8.524, 9.965], [9.487, 8.743, 12.061], [12.691, 11.887, 7.604], [2.363, 5.488, 8.791], [2.344, 7.892, 2.749], [11.238, 8.557, 8.617], [7.295, 5.56, 11.062], [12.466, 12.287, 3.936], [4.7, 2.606, 4.64], [12.388, 6.68, 12.056], [11.602, 0.033, 10.171], [5.51, 10.632, 11.841], [9.431, 7.004, 4.775]], "Te": [[5.106, 5.138, 14.217], [2.557, 11.44, 9.83], [1.587, 12.04, 5.645], [4.424, 14.463, 7.368], [3.42, 1.234, 10.829], [0.585, 8.981, 13.889], [13.824, 13.719, 0.594], [9.381, 4.641, 7.395], [4.974, 10.905, 4.45], [9.21, 7.386, 0.712], [7.532, 0.575, 11.259], [10.869, 1.141, 2.253], [11.226, 1.012, 6.209], [10.42, 11.38, 0.746], [5.547, 3.533, 8.305], [12.246, 4.017, 4.545], [5.578, 9.087, 0.852], [0.477, 8.008, 6.031], [4.576, 7.039, 5.925], [7.696, 0.678, 4.829], [13.022, 5.032, 8.609], [4.694, 13.722, 13.644], [12.705, 10.856, 11.703]]}}, "structure_relaxed_by_dft": {"cubic_cell_side_angstrom": 14.583, "positions_angstrom": {"Ge": [[5.639, 3.387, 11.113], [3.731, 10.107, 2.239], [6.338, 7.122, 12.864], [6.479, 7.087, 2.589], [1.305, 5.045, 12.422], [2.999, 4.056, 3.473], [0.166, 7.297, 12.013], [11.521, 10.889, 5.653], [12.923, 10.947, 1.888], [8.569, 12.814, 12.12], [2.959, 7.432, 0.194], [9.032, 13.569, 2.923], [5.007, 12.579, 10.69], [0.277, 6.79, 8.451], [1.585, 2.336, 6.437], [9.575, 0.803, 14.516], [0.341, 2.553, 1.814], [4.172, 6.356, 3.422], [1.69, 1.209, 12.891], [8.013, 5.264, 5.135], [5.93, 1.326, 2.736], [11.185, 13.813, 8.115], [4.026, 7.138, 9.287], [2.271, 13.071, 7.886], [6.86, 12.057, 13.902], [11.647, 5.837, 6.558], [3.772, 4.967, 11.964], [12.184, 8.371, 5.551], [13.937, 13.357, 5.782], [10.628, 10.059, 10.326], [8.753, 11.584, 9.965], [10.878, 6.481, 10.079], [13.819, 1.888, 5.517], [6.374, 8.666, 4.61], [9.648, 8.632, 2.98]], "Sb": [[14.306, 2.876, 12.058], [10.244, 4.8, 1.214], [2.299, 11.35, 13.553], [8.893, 11.537, 5.592], [1.146, 2.154, 9.09], [2.784, 2.066, 0.675], [7.976, 9.066, 6.723], [3.222, 0.676, 5.016], [7.012, 9.544, 10.047], [8.568, 13.239, 7.886], [9.821, 1.919, 10.041], [0.415, 13.415, 12.603], [9.057, 3.075, 3.504], [12.95, 2.61, 14.565], [6.514, 6.085, 8.754], [5.8, 10.726, 7.737], [11.034, 13.242, 13.178], [8.766, 3.323, 13.75], [14.57, 5.014, 2.96], [3.77, 14.027, 1.535], [1.633, 11.966, 1.707], [3.359, 9.155, 7.627], [12.98, 5.468, 0.583], [11.492, 8.924, 13.676]], "Se": [[7.141, 3.322, 1.812], [10.704, 3.485, 11.89], [1.394, 5.345, 0.224], [3.954, 7.442, 11.72], [14.541, 0.776, 3.478], [12.211, 8.616, 2.967], [7.603, 14.298, 0.946], [0.324, 14.306, 8.619], [1.896, 4.536, 5.654], [0.339, 8.573, 10.007], [9.434, 8.827, 12.046], [12.648, 11.921, 7.612], [2.249, 5.481, 8.98], [2.452, 7.982, 2.736], [11.26, 8.515, 8.637], [7.335, 5.443, 11.157], [12.376, 12.413, 3.906], [4.819, 2.774, 4.671], [12.397, 6.7, 12.164], [11.714, 0.105, 10.326], [5.558, 10.539, 11.98], [9.914, 6.537, 4.31]], "Te": [[5.04, 5.19, 14.317], [2.666, 11.42, 9.9], [1.634, 11.935, 5.609], [4.439, 14.474, 7.468], [3.32, 1.321, 10.747], [0.467, 9.032, 14.027], [13.907, 13.752, 0.572], [9.409, 4.534, 7.3], [5.082, 10.949, 4.324], [9.186, 7.338, 0.566], [7.709, 0.65, 11.461], [10.849, 1.028, 2.28], [11.385, 1.101, 6.287], [10.388, 11.367, 0.743], [5.585, 3.455, 8.407], [12.493, 4.009, 4.596], [5.715, 9.005, 0.879], [0.252, 7.955, 6.105], [4.684, 7.056, 5.987], [7.654, 0.657, 4.733], [12.982, 4.975, 8.87], [4.773, 13.807, 13.284], [12.633, 10.944, 11.711]]}}, "run_times": ["melt and quench on a learned NEP in LAMMPS, and an anneal on PET-MAD-S 1.6, 6 runs (96 to 104 atoms): 788 to 988 s each on 4 vCPUs (AMD EPYC, Intel Xeon).", "r²SCAN+rVV10 relaxation in VASP, 6 runs (96 to 104 atoms): 399 to 1,199 s each on 16 vCPUs (AMD EPYC, Intel Xeon).", "r²SCAN response to a field in VASP, 3 runs (96 to 104 atoms): 2,030 to 2,713 s each on 16 vCPUs (AMD EPYC, Intel Xeon).", "r²SCAN+rVV10 force constants in VASP, 3 runs (96 to 104 atoms): 358 to 571 s each on 16 vCPUs (AMD EPYC, Intel Xeon).", "r²SCAN+rVV10 elastic constants in VASP, 6 runs (96 to 104 atoms): 617 to 1,210 s each on 16 vCPUs (AMD EPYC, Intel Xeon).", "HSE06 levels in VASP, 4 runs (96 to 104 atoms): 166 to 254 s each on 16 vCPUs (AMD EPYC, Intel Xeon).", "r²SCAN optical spectrum in VASP, 4 runs (96 to 104 atoms): 317 to 740 s each on 16 vCPUs (AMD EPYC, Intel Xeon).", "r²SCAN response to a field in VASP, with no result: 3,536 s on 16 vCPUs (Intel Xeon)."]}